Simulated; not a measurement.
{"subject": "A step of wet etching: the Ge–Sn bond of GeH₃–SnH₃, attacked in water by water, with 3 further water molecules", "context": "The cluster is a free molecule that stands for one site of GeSn, with no lattice to hold it. The etchant is met in rinses and every aqueous bath. Clusters and etchants are crossed systematically, so this needn't be a workable etch, and one step's rate isn't a film's etch rate.", "cluster_smiles": "[GeH3:1][SnH3:2]", "etchant_smiles": "[OH2:3]", "numbered_atoms": "1 is the centre, 2 leaves it, and 3 or an atom like it attacks. Protons on N, O, S and halogens are free to move, so the names are of the starting forms.", "total_charge": 0, "method": {"search": "A learned potential (OrbMol-v2), with a correction for the solvent that we fitted to DFT, searched at random for the complexes, intermediates and saddles, with protons passing directly or by way of the other molecules. It kept only paths on which the named etchant breaks the named bond, though a water may bind the centre too, and which leave the cluster's other bonds whole. So an attack by another of the molecules, on another bond or on a capping group may be faster. Most of that search ran on a quicker network that we taught to copy the potential, which then refined the lowest. All structures are closed shells, so no path by way of radicals, or of the solid's own electrons and holes, was searched.", "structures_and_vibrations": "B3LYP-D4 in PySCF, in a C-PCM continuum of water with SMD's radii (but at least 2 Å for metals), then converged the lowest candidates, followed each saddle downhill to both its ends by relaxations in short steps, and gave the vibrations, by differences of its forces. Its basis is def2-SVP on H to F, and def2-TZVP on heavier atoms without the main groups' f functions, with diffuse functions on N, chalcogens and halogens. Every structure, vibration and energy here is from DFT or beyond. ", "energies": "Final energies are single points by PySCF, in the def2-TZVPD basis with density fitting, in SMD's continuum of water at 25 °C, with SMD18's radii for Br and I and at least 2 Å for each metal. Elements past Kr have def2's scalar-relativistic core potentials, and there is no other relativity, no spin–orbit coupling and no counterpoise correction. The second continuum is C-PCM, with 1.2 times the van der Waals radii (1.32 Å for H, and at least 2.4 Å for metals) and no surface tensions. The values in a vacuum are on the same structures. There most ions with two or more negative charges don't bind their last electrons, which only the basis holds in. CCSD(T) is a composite estimate of its basis limit in a vacuum, with ωB97M-V's solvation energy added: Hartree–Fock in quadruple zeta, MP2's correlation extrapolated from triple and quadruple zeta (both by PySCF), and Psi4's DLPNO-CCSD(T) less its local MP2 in triple zeta, with its normal cut-offs, but for a tight one on pairs and looser ones on triples. The bases are jun-cc-pV(n+d)Z for H, B to F and Al to Cl, cc-pwCVnZ for the d block, and aug-cc-pwCVnZ less its highest diffuse shell for the heavier p block, with core potentials from Cu on. The d block's outer cores and the heavier p block's d shells are correlated, and other cores are frozen. On 14 small reactions of ours, the local approximation was 0.014 eV (0.6% of their mean size) from canonical CCSD(T) on average, and at most 0.04 eV (3%), and bound every complex a little too weakly.", "charges_and_bond_orders": "Charges, Wiberg's bond orders (both in intrinsic atomic orbitals) and frontier levels are ωB97M-V's in SMD. Atoms are numbered by their lines in that point's own structure, and angles are in degrees.", "free_energies": "A free energy adds to each method's energy the zero-point and thermal terms of a rigid rotor and harmonic oscillator, with Grimme's free-rotor entropy for soft modes, at 1 mol/L. Each state is the lowest arrangement that was found for it, with no symmetry number or entropy of conformers, so values are for one bond. Changes of conformer and of hydrogen bonds, the moves of protons away from an intermediate's centre or within the reactants' and products' complexes, and a metal's uptake of water are all taken to be fast.", "barriers_and_rates": "The barrier is the largest rise in free energy along the path, from the separate reactants, their complex, or any intermediate that is reached before that rise's top. B3LYP-D4, with estimated thermal terms, judges which minima off the path are so reached. But where such a minimum seemed deep enough to raise the barrier, and its way in lay within about 30 kJ/mol of that top, ωB97M-V at 25 °C settles it for all methods. Every method's barrier is along the path that is lowest by ωB97M-V, which needn't be its own lowest. Rates are Eyring's, with no tunnelling or recrossing. The continuum is that of pure water at 25 °C at every temperature, which is a rough stand-in for a hot or concentrated bath, and its own entropy is counted in the energy. Bringing molecules together costs a gas's entropy here, so a barrier from the separate reactants probably grows too fast with temperature, by roughly 15 kJ/mol in 100 K, and these rates give no reliable activation energy."}, "known_errors": "These calculations missed their check against measurements, in every method. On 31 measured rates of molecules in water, ωB97M-V's barriers are 13 kJ/mol (17%) off on average, which is over a hundredfold in rate. It orders 49 of 53 clearly different pairs of molecules' rates rightly, but its differences are about as far off as the measured ones are large. Against 19 etch rates of Si, Ge and their compounds, each taken as one site's barrier, it's 27 kJ/mol (30%) off, and orders only 16 of 21 clear pairs rightly, so it doesn't predict selectivities. Its 22 activation energies are 30 kJ/mol (51%) too low on average. No molecule tested an oxidation, fluoride's attack on Si, or any bond of Si or Ge but Si–O, and nothing tested HfO₂, ZrO₂, a low-k film or any III–V compound but AlN. In our own tests, three new searches in place of the one, with an earlier and less thorough way of following them up, moved 102 barriers by 4 kJ/mol (6%) on average, 13 of them by over 10, and by at most 26. Converging and vibrating the structures again in a triple-zeta basis on every atom moved 21 smaller cases' barriers by 1.2 kJ/mol (1.4%) on average, and by at most 4. The forces leave out the grid's response. Adding it, on a finer grid, moved 34 structures' free energies by 0.3 kJ/mol on average (0.4% of a typical barrier), and by at most 3.", "separate_reactants": {"about": "The zero of every level is the cluster alone at 1 mol/L, and the etchant together with its waters at 13.8 mol/L, which is pure water's 55.3 shared among such clusters, each in the continuum.", "cluster": {"centre": "Ge1", "centre's_charge": 0.16, "centre's_neighbours": [{"atoms": "Ge1–Sn2", "group": "SnH₃, which leaves", "length_ang": 2.61, "bond_order": 0.97, "charge": 0.59}, {"atoms": "Ge1–H3", "group": "H", "length_ang": 1.544, "bond_order": 0.97, "charge": -0.09, "angle_from_the_leaving_atom": 111}, {"atoms": "Ge1–H4", "group": "H", "length_ang": 1.543, "bond_order": 0.97, "charge": -0.09, "angle_from_the_leaving_atom": 110}, {"atoms": "Ge1–H5", "group": "H", "length_ang": 1.543, "bond_order": 0.97, "charge": -0.09, "angle_from_the_leaving_atom": 111}], "highest_filled_eV": -9.477, "lowest_empty_eV": 1.099}, "etchant_with_its_waters": {"molecules": "4 H₂O", "highest_filled_eV": -11.552}}, "mechanism": "direct: no adduct of the new group was found to lie on the path", "lowest_path_found": [{"point": "the reactants' complex", "molecules": "GeSnH₆ + 4 H₂O", "free_energy_at_25_C_kJ_per_mol": {"ωB97M-V": 20.8, "PBE0-D3(BJ)": 17.1, "r²SCAN-D4": 20.6, "LC-ωPBE-D3(BJ)": 19.9, "CCSD(T)": 22.5, "ωB97M-V in C-PCM": 34.9}, "energy_without_thermal_terms_by_ωB97M-V_kJ_per_mol": -20.0, "centre": "Ge1", "centre's_charge": 0.16, "centre's_neighbours": [{"atoms": "Ge1–Sn2", "group": "SnH₃, which leaves", "length_ang": 2.615, "bond_order": 0.97, "charge": 0.58}, {"atoms": "Ge1–H7", "group": "H", "length_ang": 1.543, "bond_order": 0.97, "charge": -0.09, "angle_from_the_leaving_atom": 111}, {"atoms": "Ge1–H8", "group": "H", "length_ang": 1.543, "bond_order": 0.97, "charge": -0.08, "angle_from_the_leaving_atom": 110}, {"atoms": "Ge1–H9", "group": "H", "length_ang": 1.542, "bond_order": 0.97, "charge": -0.09, "angle_from_the_leaving_atom": 111}], "imaginary_modes_counted_as_real_per_cm": ["22i", "16i"]}, {"point": "held point 1", "what": "No lower saddle was found for this part, in which Ge1–O4 forms and Ge1–Sn2 breaks. In its place this is the structure relaxed with Ge1–Sn2 held apart, from which DFT falls to the bonded side when it's let go.", "force_left_on_that_bond_eV_per_ang": 0.04, "free_energy_at_25_C_kJ_per_mol": {"ωB97M-V": 137.5, "PBE0-D3(BJ)": 135.4, "r²SCAN-D4": 129.4, "LC-ωPBE-D3(BJ)": 151.0, "CCSD(T)": 149.1, "ωB97M-V in C-PCM": 148.6}, "energy_without_thermal_terms_by_ωB97M-V_kJ_per_mol": 107.6, "centre": "Ge1", "centre's_charge": 0.83, "centre's_neighbours": [{"atoms": "Ge1–Sn2", "group": "SnH₃, which leaves", "length_ang": 4.589, "bond_order": 0, "charge": -0.22}, {"atoms": "Ge1–O4", "group": "OH₂", "length_ang": 1.894, "bond_order": 0.6, "charge": -0.69, "hydrogen_bonds_accepted": 0, "angle_from_the_leaving_atom": 129}, {"atoms": "Ge1–H7", "group": "H", "length_ang": 1.529, "bond_order": 0.95, "charge": -0.09, "angle_from_the_leaving_atom": 48}, {"atoms": "Ge1–H8", "group": "H", "length_ang": 1.526, "bond_order": 0.96, "charge": -0.07, "angle_from_the_leaving_atom": 69}, {"atoms": "Ge1–H9", "group": "H", "length_ang": 1.527, "bond_order": 0.96, "charge": -0.07, "angle_from_the_leaving_atom": 128}], "other_imaginary_modes_counted_as_real_per_cm": ["128i"]}, {"point": "intermediate 1", "what": "an intermediate with the bond broken and a new group on the centre", "molecules": "GeH₅O⁺ + SnH₃⁻ + 3 H₂O", "free_energy_at_25_C_kJ_per_mol": {"ωB97M-V": 132.7, "PBE0-D3(BJ)": 124.8, "r²SCAN-D4": 116.7, "LC-ωPBE-D3(BJ)": 150.1, "CCSD(T)": 145.1, "ωB97M-V in C-PCM": 147.1}, "energy_without_thermal_terms_by_ωB97M-V_kJ_per_mol": 91.0, "centre": "Ge1", "centre's_charge": 0.84, "centre's_neighbours": [{"atoms": "Ge1–Sn2", "group": "SnH₃, which leaves", "length_ang": 5.226, "bond_order": 0, "charge": -0.11}, {"atoms": "Ge1–O4", "group": "OH₂", "length_ang": 1.893, "bond_order": 0.6, "charge": -0.7, "hydrogen_bonds_accepted": 0, "angle_from_the_leaving_atom": 68}, {"atoms": "Ge1–H7", "group": "H", "length_ang": 1.527, "bond_order": 0.96, "charge": -0.07, "angle_from_the_leaving_atom": 124}, {"atoms": "Ge1–H8", "group": "H", "length_ang": 1.527, "bond_order": 0.96, "charge": -0.07, "angle_from_the_leaving_atom": 120}, {"atoms": "Ge1–H9", "group": "H", "length_ang": 1.529, "bond_order": 0.95, "charge": -0.09, "angle_from_the_leaving_atom": 38}]}, {"point": "saddle 1", "what": "Between the two ends of its descents, H18 moves from O4 to Sn2.", "unstable_mode_per_cm": "1268i", "that_mode_mostly_changes": ["O4–H18", "Sn2–H18"], "free_energy_at_25_C_kJ_per_mol": {"ωB97M-V": 140.6, "PBE0-D3(BJ)": 134.3, "r²SCAN-D4": 124.4, "LC-ωPBE-D3(BJ)": 146.7, "CCSD(T)": 148.9, "ωB97M-V in C-PCM": 142.5}, "energy_without_thermal_terms_by_ωB97M-V_kJ_per_mol": 119.4, "centre": "Ge1", "centre's_charge": 0.82, "centre's_neighbours": [{"atoms": "Ge1–Sn2", "group": "SnH₃, which leaves", "length_ang": 4.435, "bond_order": 0, "charge": 0.1}, {"atoms": "Ge1–O4", "group": "OH₂", "length_ang": 1.868, "bond_order": 0.64, "charge": -0.73, "hydrogen_bonds_accepted": 1, "angle_from_the_leaving_atom": 40}, {"atoms": "Ge1–H7", "group": "H", "length_ang": 1.53, "bond_order": 0.95, "charge": -0.09, "angle_from_the_leaving_atom": 132}, {"atoms": "Ge1–H8", "group": "H", "length_ang": 1.531, "bond_order": 0.95, "charge": -0.09, "angle_from_the_leaving_atom": 109}, {"atoms": "Ge1–H9", "group": "H", "length_ang": 1.529, "bond_order": 0.96, "charge": -0.08, "angle_from_the_leaving_atom": 65}], "other_changing_bonds": [{"atoms": "Sn2–H18", "length_ang": 1.994, "bond_order": 0.56}, {"atoms": "O4–H18", "length_ang": 1.243, "bond_order": 0.37}]}, {"point": "the products' complex", "molecules": "GeH₄O + SnH₄ + 3 H₂O", "free_energy_at_25_C_kJ_per_mol": {"ωB97M-V": 47.8, "PBE0-D3(BJ)": 56.9, "r²SCAN-D4": 50.6, "LC-ωPBE-D3(BJ)": 47.3, "CCSD(T)": 56.9, "ωB97M-V in C-PCM": 58.8}, "energy_without_thermal_terms_by_ωB97M-V_kJ_per_mol": 12.8, "centre": "Ge1", "centre's_charge": 0.82, "centre's_neighbours": [{"atoms": "Ge1–Sn2", "group": "SnH₄, which leaves", "length_ang": 4.487, "bond_order": 0, "charge": 0.63}, {"atoms": "Ge1–O6", "group": "OH", "length_ang": 1.825, "bond_order": 0.74, "charge": -0.87, "hydrogen_bonds_accepted": 1}, {"atoms": "Ge1–H7", "group": "H", "length_ang": 1.537, "bond_order": 0.93, "charge": -0.12}, {"atoms": "Ge1–H8", "group": "H", "length_ang": 1.536, "bond_order": 0.94, "charge": -0.11}, {"atoms": "Ge1–H9", "group": "H", "length_ang": 1.536, "bond_order": 0.94, "charge": -0.1}]}], "barrier": {"at_25_C_kJ_per_mol": {"ωB97M-V": 140.6, "PBE0-D3(BJ)": 135.4, "r²SCAN-D4": 129.4, "LC-ωPBE-D3(BJ)": 151.0, "CCSD(T)": 149.1, "ωB97M-V in C-PCM": 148.6}, "range_over_the_methods_kJ_per_mol": 21.6, "that_range_as_percent_of_ωB97M-V's_barrier": 15, "by_ωB97M-V_it_runs": "from the separate reactants to saddle 1", "its_parts_by_ωB97M-V_kJ_per_mol": {"energy_in_a_vacuum": 137.7, "the_continuum": -18.3, "zero_point_energy": -13.4, "thermal_enthalpy": 2.4, "minus_T_times_entropy": 32.2}, "the_same_rise_by_the_structures'_B3LYP-D4_kJ_per_mol": 134.1}, "rates": [{"celsius": 25, "barrier_by_ωB97M-V_kJ_per_mol": 140.6, "log10_of_the_rate_per_second_in_pure_water": {"ωB97M-V": -11.8, "PBE0-D3(BJ)": -10.9, "r²SCAN-D4": -9.9, "LC-ωPBE-D3(BJ)": -13.7, "CCSD(T)": -13.3, "ωB97M-V in C-PCM": -13.2}}, {"celsius": 80, "barrier_by_ωB97M-V_kJ_per_mol": 147.8, "log10_of_the_rate_per_second_in_pure_water": {"ωB97M-V": -9.0, "PBE0-D3(BJ)": -8.2, "r²SCAN-D4": -7.3, "LC-ωPBE-D3(BJ)": -10.5, "CCSD(T)": -10.2, "ωB97M-V in C-PCM": -10.2}}, {"celsius": 160, "barrier_by_ωB97M-V_kJ_per_mol": 158.3, "log10_of_the_rate_per_second_in_pure_water": {"ωB97M-V": -6.1, "PBE0-D3(BJ)": -5.5, "r²SCAN-D4": -4.8, "LC-ωPBE-D3(BJ)": -7.5, "CCSD(T)": -7.1, "ωB97M-V in C-PCM": -7.1}}], "net_reaction": {"about": "That bond's reaction with the neutral reagent, between separate molecules in the continuum with no explicit water, each at 1 mol/L but for water, which is pure. Against eight measured equilibria, ωB97M-V's net reactions are 28 kJ/mol (109%) too favourable for the four in which HF replaces a borate's OH, and 6 (47%) off on average for the rest.", "smiles": "O + [GeH3][SnH3] >> [OH][GeH3] + [SnH4]", "free_energy_at_25_C_kJ_per_mol": {"ωB97M-V": 16.8, "PBE0-D3(BJ)": 28.8, "r²SCAN-D4": 19.7, "LC-ωPBE-D3(BJ)": 19.4, "CCSD(T)": 24.6, "ωB97M-V in C-PCM": 17.3}, "energy_without_thermal_terms_by_ωB97M-V_kJ_per_mol": 35.1}, "other_saddles_or_held_points": {"about": "These are the structures' own B3LYP-D4 energies, with no thermal terms, above the reactants' complex. None is on the paths above.", "list": [{"between": ["intermediate 1", "an intermediate with the bond broken and a new group on the centre"], "is_a_saddle": true, "energy_kJ_per_mol": 106.6, "changing_bonds_ang": ["O–H 1.26", "O–H 1.17"]}, {"between": ["intermediate 1", "an intermediate with the bond broken and a new group on the centre"], "is_a_saddle": false, "energy_kJ_per_mol": 121.2, "changing_bonds_ang": ["Ge–O 3.46"]}, {"between": ["the reactants' complex", "an intermediate with the bond broken and a new group on the centre"], "is_a_saddle": true, "energy_kJ_per_mol": 125.0, "changing_bonds_ang": ["Ge–Sn 3.68", "O–H 1.23", "O–H 1.57", "O–H 1.18"]}, {"between": ["the products' complex", "an intermediate with the bond broken and a new group on the centre"], "is_a_saddle": true, "energy_kJ_per_mol": 145.6, "changing_bonds_ang": ["Sn–H 2.00", "O–H 1.25", "O–H 1.02", "O–H 1.57"]}, {"between": ["the products' complex", "an intermediate with the bond broken and a new group on the centre"], "is_a_saddle": true, "energy_kJ_per_mol": 146.5, "changing_bonds_ang": ["Ge–O 2.71", "Sn–H 1.99", "O–H 1.26", "O–H 1.03", "O–H 1.53"]}]}, "starts_in_the_search": 8766, "doubts": ["Some of these results are doubtful; see the notes after them."], "series": ["MH₃–M′H₃, in which what changes is the elements M and M′", "GeH₃–SnH₃ with each etchant"], "structures_ang": {"the separate cluster": ["Ge -0.164 -1.088 -0.749", "Sn 0.156 1.044 0.721", "H -1.612 -1.182 -1.276", "H 0.789 -1.053 -1.963", "H 0.135 -2.367 0.061", "H -0.197 2.469 -0.172", "H 1.773 1.162 1.289", "H -0.880 1.014 2.090"], "the reactants' complex": ["Ge -0.708 -2.173 -0.680", "Sn -1.927 -0.963 1.292", "O 2.627 0.120 -0.377", "O 1.285 1.360 1.686", "O 0.830 1.168 -2.182", "O -0.476 2.455 -0.132", "H -0.883 -1.398 -2.003", "H -1.287 -3.589 -0.881", "H 0.800 -2.314 -0.393", "H -0.837 -0.604 2.572", "H -3.177 -1.950 1.938", "H -2.647 0.513 0.785", "H 2.476 -0.837 -0.343", "H 2.019 0.443 -1.089", "H 0.777 0.689 2.169", "H 1.805 0.852 1.015", "H -1.336 2.034 0.029", "H 0.287 1.646 -1.505", "H 0.109 2.102 0.585", "H 0.261 0.444 -2.487"], "held point 1": ["Ge 1.129 0.777 1.232", "Sn 1.034 2.794 -2.888", "O -1.502 -0.834 3.463", "O 0.431 -0.907 1.746", "O -0.239 -2.380 -0.182", "O -0.718 -0.725 -2.240", "H 0.004 1.463 0.456", "H 2.332 0.369 0.388", "H 1.455 1.404 2.586", "H 0.600 2.458 -4.609", "H 1.230 1.015 -2.570", "H -0.704 2.702 -2.404", "H -1.209 -0.483 4.320", "H -2.212 -0.235 3.179", "H -0.333 -0.871 2.420", "H 0.159 -1.537 0.955", "H 0.478 -2.979 -0.444", "H -0.394 -1.781 -0.965", "H -0.019 -0.042 -2.374", "H -1.523 -0.209 -2.072"], "intermediate 1": ["Ge -1.252 -0.488 2.715", "Sn 0.296 -2.477 -1.862", "O 1.061 1.454 -1.810", "O -0.504 0.822 1.572", "O -1.481 1.027 -0.765", "O 1.817 0.368 0.637", "H -0.362 -0.378 3.950", "H -2.679 0.027 2.891", "H -1.133 -1.807 1.952", "H 0.963 -1.019 -2.721", "H -1.168 -1.532 -1.350", "H 1.167 -2.006 -0.340", "H 1.072 0.570 -2.249", "H 1.455 2.070 -2.448", "H -1.483 0.078 -1.032", "H 1.732 0.896 -0.190", "H -0.677 1.375 -1.216", "H 0.479 0.642 1.287", "H 1.688 -0.556 0.317", "H -0.990 0.935 0.660"], "saddle 1": ["Ge 1.576 0.883 -2.066", "Sn 1.659 0.604 2.360", "O -0.401 -2.174 -0.815", "O 0.530 0.251 -0.653", "O -2.082 1.208 -0.156", "O -2.874 -1.426 0.032", "H 0.579 1.542 -3.023", "H 2.277 -0.347 -2.649", "H 2.515 1.872 -1.374", "H 0.655 1.434 3.541", "H 2.019 -0.837 3.303", "H 3.161 1.474 2.650", "H -1.329 -2.015 -0.500", "H 0.002 -2.760 -0.155", "H -1.138 1.005 -0.336", "H -2.697 -0.454 -0.018", "H -2.078 1.661 0.701", "H 0.988 0.384 0.496", "H -3.585 -1.589 -0.607", "H 0.223 -0.717 -0.734"], "the products' complex": ["Ge -2.236 -1.181 1.131", "Sn 1.016 1.908 1.253", "O 1.412 -1.820 -0.068", "O 1.761 0.035 -2.077", "O -0.960 0.455 -2.161", "O -1.277 -1.604 -0.364", "H -1.233 -0.851 2.248", "H -3.131 0.019 0.786", "H -3.045 -2.447 1.453", "H 1.537 0.450 1.984", "H 2.129 2.364 0.033", "H 0.951 3.139 2.444", "H 0.420 -1.795 -0.110", "H 1.632 -1.352 0.753", "H 2.184 0.813 -1.680", "H 1.726 -0.631 -1.345", "H -1.135 1.269 -1.664", "H 0.028 0.385 -2.180", "H -1.241 -0.848 -1.003", "H -0.535 1.693 0.568"]}, "notes_on_the_results": {"doubts": ["For held point 1: a further imaginary mode of 128i cm⁻¹ remained, though it was pushed along that mode and relaxed again."]}, "run_times": ["search by a learned potential (OrbMol-v2) plus a model of solvation, 2 runs (12 to 20 atoms): 287 to 800 s each on 16 vCPUs (AMD EPYC, Intel Xeon).", "convergence of saddles, with the descents to their ends, by B3LYP-D4 in C-PCM water, in PySCF, 10 runs (20 atoms): 285 to 1,129 s each on 8 vCPUs (AMD EPYC, Intel Xeon).", "relaxation of the lowest candidates by B3LYP-D4 in C-PCM water, in PySCF, 4 runs (20 atoms): 34 to 295 s each on 8 vCPUs (AMD EPYC, Intel Xeon).", "vibrations by B3LYP-D4 in C-PCM water, in PySCF, 5 runs (20 atoms): 250 to 412 s each on 16 vCPUs (AMD EPYC, Intel Xeon).", "search by a learned potential (OrbMol-v2) plus a model of solvation, 4 runs (3 to 8 atoms): 10 to 22 s each on 4 vCPUs (AMD EPYC).", "relaxation of the lowest candidates by B3LYP-D4 in C-PCM water, in PySCF, 5 runs (3 to 12 atoms): 13 to 133 s each on 4 vCPUs (AMD EPYC).", "vibrations by B3LYP-D4 in C-PCM water, in PySCF, 5 runs (3 to 12 atoms): 7 to 235 s each on 4 vCPUs (AMD EPYC, Intel Xeon).", "def2-TZVPD single points in PySCF, in four functionals in SMD water, and in ωB97M-V also in C-PCM and a vacuum, 10 runs (3 to 20 atoms): 18 to 416 s each on 4 vCPUs (AMD EPYC)."]}